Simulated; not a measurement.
{"formula": "KTaMoO6", "space_group": "P3", "property": "relaxed structure and formation energy", "method": {"name": "r²SCAN", "program": "dft", "known_error": "On oxides and halides in our tests, it missed measured formation enthalpies by 0.07 eV per atom and volumes by 1% on average. Its competing phases and elements may have used any of our builds. Put on one zero, their energies agreed within 0.13 meV per atom in nine of ten, but about one magnetic run in fifty ended in another state."}, "notes": ["A learned potential took the relaxation's first steps, and DFT finished it. No distortion of lower symmetry was looked for, except any that an order of spins or orbitals brings, so the crystal may be unstable against one.", "The values with spin–orbit coupling rest on a further run, with no atom moved. All the others leave it out.", "The hull is built from a list of measured and predicted phases of these elements, in the same method. Most of those were relaxed by a learned potential and then loosely by DFT, which in a few left the potential's cell as it was.", "In our tests the cohesive energies of 22 transition metals missed by 0.4 eV per atom on average, and a compound carries its elements' errors in proportion.", "A label such as O1 counts that element's sites, in the structure's order.", "The formation energy is relative to bcc K, bcc Ta, bcc Mo and O₂ molecules.", "Our list of phases has no other structure of this formula, so none was compared.", "In a wide-gap oxide of Ti, V, Nb, Ta, Mo or W, the gap in r²SCAN is typically 0 to 15% below the measured edge of absorption, by our tests."], "values": {"formation_energy_eV_per_atom": -2.514, "energy_above_hull_meV_per_atom": 70, "cohesive_energy_eV_per_atom": 6.01, "band_gap_eV": 3.6, "gap_is_direct": true, "least_direct_gap_eV": 3.6, "density_g_per_cm3": 4.88, "volume_Å3_per_atom": 15.57, "magnetic_order": "none", "formation_energy_with_spin_orbit_eV_per_atom": -2.512, "band_gap_with_spin_orbit_eV": 3.56, "least_direct_gap_with_spin_orbit_eV": 3.58, "dimensions_of_bonding": 3, "is_polar": true, "nearest_neighbours_Å": {"Mo–O": 1.82, "Ta–O": 1.88, "K–O": 2.74}, "neighbours": {"K": "6 O (3 at 2.74 and 3 at 2.79 Å) [KO₆ octahedron, angles 81 to 100°]", "Ta": "6 O (3 at 1.88 and 3 at 2.12 Å) [TaO₆ octahedron, uneven bonds, angles 75 to 102°]", "Mo": "6 O (3 at 1.82 and 3 at 2.05 Å) [MoO₆ octahedron, uneven bonds, angles 79 to 101°]", "O1": "1 Mo at 1.82 Å, 1 Ta at 2.12 Å (Mo–O–Ta 103°) and 1 K at 2.79 Å", "O2": "1 Ta at 1.88 Å, 1 Mo at 2.05 Å (Ta–O–Mo 103°) and 1 K at 2.74 Å"}, "shortest_distances_of_other_pairs_Å": {"Ta–Mo": 3.08}, "lowest_mixture_of_other_formulas": [{"formula": "K2Mo4O13", "space_group": "Pbca", "share_of_atoms": 0.528, "formation_energy_eV_per_atom": -2.191, "structure_is_from": "the Materials Project"}, {"formula": "K2Ta4O11", "space_group": "R-3c", "share_of_atoms": 0.472, "formation_energy_eV_per_atom": -3.022, "structure_is_from": "the Materials Project"}], "energy_above_that_mixture_meV_per_atom": 70}, "structure": {"cell": {"a": 5.268, "c": 5.83}, "sites": [["K", "1a", 0, 0, 0], ["Ta", "1b", "1/3", "2/3", 0.4484], ["Mo", "1c", "2/3", "1/3", 0.5342], ["O", "3d", 0.3979, 0.003, 0.6817], ["O", "3d", 0.4032, 0.3875, 0.3045]], "relaxed_in": "r²SCAN", "before_relaxation": {"source": "a calculated one from the Alexandria database", "space_group": "P3", "cell": {"a": 5.337, "c": 5.964}, "sites": [["K", "1a", 0, 0, 0], ["Ta", "1b", "1/3", "2/3", 0.4539], ["Mo", "1c", "2/3", "1/3", 0.529], ["O", "3d", 0.3977, 0.0024, 0.6809], ["O", "3d", 0.402, 0.3891, 0.3064]]}}, "notes_on_the_results": {"notes": ["Through its 6 O, Ta shares edges with 3 Mo. Through its 6 O, Mo shares edges with 3 Ta. That count leaves out K.", "No moments survive from a start with parallel spins.", "The band gap is direct, at a point near k = (0.31, 0.34, 0.14). The valence bands are as high at a point near k = (0.21, 0.37, 0.1), to within 0.01 eV. Here k is in the reciprocal axes of the conventional cell."]}, "run_times": {"relaxation_and_ground_state": ["The learned potential PET-MAD, first guess at the structure, which DFT may not use (9 atoms): 13 s on 4 vCPUs (AMD EPYC).", "r²SCAN single point, 3 runs (9 atoms): from 8 s (4×4×4 k-mesh) to 28 s (324 k-points) on 4 vCPUs (Intel Xeon), summing to 49 s.", "r²SCAN relaxation (9 atoms, 81 k-points, 8 steps): 25 s on 4 vCPUs (Intel Xeon).", "r²SCAN single point with band energies, 3 runs (9 atoms, 81 k-points): from 14 s (bands at 42 k-points) to 25 s (bands at 95 k-points) on 4 vCPUs (Intel Xeon), summing to 62 s.", "r²SCAN+SOC single point with band energies (9 atoms, 4×4×4 k-mesh, bands at 11 k-points): 20 s on 4 vCPUs (Intel Xeon).", "Together these used 11 vCPU-minutes."]}}